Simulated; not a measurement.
{"formula": "V4AuGaN2", "space_group": "P-6m2", "property": "magnetic ground state among collinear orders", "method": {"name": "r²SCAN", "program": "dft", "known_error": "On metals of V to Ni other than oxides and halides in our tests, it told rightly whether a magnet has a net moment or is an antiferromagnet in 82 of 96, made strong magnets' net moments 14% too large on average, and gave moments to 13 of 22 that have no magnetic order. Its competing phases and elements may have used any of our builds. Put on one zero, their energies agreed within 0.13 meV per atom in nine of ten, but about one magnetic run in fifty ended in another state."}, "notes": ["The moments are spins alone, and a site's is that within a sphere whose radius is about 0.4 of its atom's shortest bond.", "A label such as V1 counts that element's sites, in the structure's order.", "The values with spin–orbit coupling rest on a further run, with no atom moved and the spins started along c. All the others leave it out.", "The polarisation is averaged over about 0.1 eV.", "Moments that are too large can reverse the polarisation's sign, as they do in iron.", "In our tests r²SCAN made most magnetic metals' net moments too large, a few by over half. A weak moment can be several times too large, and even a large one may not be real."], "caution": "Some of these results are doubtful; see the notes after them.", "values": {"magnetic_order": "ferrimagnetic", "kind_of_order_is_decided_in_this_method": false, "net_moment_μB_per_formula_unit": 0.27, "magnetisation_T": 0.033, "site_moments_μB": {"V1": -0.66, "V2": 0.73, "Au": 0.08}, "spin_polarisation_at_fermi_level_percent": 3, "with_spin_orbit": {"sizes_of_spin_moments_μB": {"V": 0.69}, "net_spin_moment_μB_per_formula_unit": 0.32}, "without_it_on_the_same_k_points": {"sizes_of_spin_moments_μB": {"V": 0.69}, "net_spin_moment_μB_per_formula_unit": 0.35}, "list_of_orders": [{"order": "the ground state's order (spins opposed in all of the V1–V2 pairs at 2.66 Å, none of the V2–V2 pairs at 2.94 Å, all of the V1–V2 pairs at 3.97 Å, none of the V1–V1 pairs at 4.18 Å and none of the V2–V2 pairs at 4.47 Å)", "energy_meV_per_magnetic_atom": -14.7}, {"order": "spins opposed in all of the V1–V2 pairs at 2.66 Å, none of the V2–V2 pairs at 2.94 Å, all of the V1–V2 pairs at 3.97 Å, all of the V1–V1 pairs at 4.18 Å and none of the V2–V2 pairs at 4.47 Å", "energy_meV_per_magnetic_atom": -11.1}, {"order": "spins opposed in all of the V1–V2 pairs at 2.66 Å, none of the V2–V2 pairs at 2.94 Å, all of the V1–V2 pairs at 3.97 Å, none of the V1–V1 pairs at 4.18 Å and all of the V2–V2 pairs at 4.47 Å", "energy_meV_per_magnetic_atom": -9.9}, {"order": "no moments", "energy_meV_per_magnetic_atom": 0}]}, "structure": {"cell": {"a": 2.946, "c": 12.829}, "sites": [["V", "2g", 0, 0, 0.3363], ["V", "2h", "1/3", "2/3", 0.1741], ["Au", "1a", 0, 0, 0], ["Ga", "1d", "1/3", "2/3", 0.5], ["N", "2i", "2/3", "1/3", 0.2539]], "relaxed_in": "r²SCAN", "starting_structure": "a calculated one from the Open Quantum Materials Database"}, "ground_state": {"method": "r²SCAN", "program": "dft", "energy_above_hull_meV_per_atom": 74}, "notes_on_the_results": {"notes": ["Another order lies about as low in the rougher runs, and the net moment is small, so the kind of order isn't decided.", "By their coarse meshes of k-points, the list's energies can be several meV off.", "Spins are opposed in all of the V1–V2 pairs at 2.69 Å and in none of the V1–V1 pairs at 2.95 Å. The pairs that N bridges at over 140° are V–N–V at 3.99 Å (179°), all opposed.", "This is the lowest state found from 20 collinear starts. The list's distances and energies, per V, are from rougher runs with fewer k-points, on the structure relaxed from parallel spins. With the two compared states relaxed and with the full k-points, this state lies 16.4 meV per V below the state without moments. The list leaves out further states, from −8.0 up."]}}